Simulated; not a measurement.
{"material": "amorphous SiO₂/largely crystalline HfO₂ with an oxide layer of 50% Nb and 50% Sn", "family": "dipole layers between amorphous silica and largely crystalline hafnia", "design": {"dopant": "Sn", "codopant": "Nb", "share": 50}, "added_cations_1e14_per_cm2": {"Nb": 3.63, "Sn": 3.63}, "method": "Learned potentials made this structure. NEP89 quenched the two films, and PET-MAD relaxed them, and then, with every mass set to 25 u, melted the middle of the stack at 5000 K, held it at 3200 K for 4.5 ps, cooled it to 1400 K in 9 ps and then to 100 K, and relaxed it. r²SCAN at 500 eV (PAW, Γ point, dipole correction) then relaxed it for up to 12 steps, towards 0.12 eV/Å. Atoms tagged 0 stayed where the potentials put them, and those tagged 2 moved as one body. The undoped stacks' and crystalline oxides' values were calculated beforehand in the DFT code, with the same PAW files. A threshold shift is the vacuum step of a blank, which is the same stack with a layer of HfO₂, less this stack's.", "check_against_measurements": "This method missed its check: for six elements, differences between mean shifts were 0.32 V off, where 0.25 was allowed and predicting no change gives 0.44. That supports a large change's direction, and not its size. The other quantities are unchecked. No measured shift was compared for Nb. No measured shift was compared for Sn.", "limits": "There is no silicon channel, gate metal or fixed charge, and the layer was put at the interface by hand. The potentials have no explicit long-range electrostatics. PET-MAD's energies favour large dipoles more than r²SCAN's do, so it probably exaggerates differences between layers. The slab's free faces can set its gap. The melt's height is fixed by an assumed volume for each oxide, which the added thickness mostly repeats.", "note": "This is one small glass. Its step scatters from glass to glass by 0.6 to 1.2 V, depending on the layer, so only the mean of many is a prediction. A state's shares are as the DFT code divides it among the atoms, and another division would give other shares.", "zero_of_the_shifts": "The blank only adds HfO₂ to HfO₂, which should shift nothing, yet its vacuum step lies 0.26 ± 0.05 V from that of the stack with no layer, for an unknown cause. So the zero of these shifts is unsure by about that much, and those from the blank were mostly more negative than the measured ones. This layer's mean shift is negative from the blank and positive from the stack with no layer, so the calculation doesn't show which way it moves a threshold.", "threshold_shift_of_all_cells_V": {"mean": -0.095, "standard_error": 0.073, "cells": 119, "mean_from_the_stack_with_no_layer": 0.182}, "r2SCAN": {"vacuum_step_hafnia_less_silica_eV": -2.17, "slab_gap_eV": 3.476, "highest_filled_state_shares": {"O": 0.96, "Si": 0.03, "Hf": 0.0, "Sn": 0.0, "Nb": 0.0}, "lowest_empty_state_shares": {"O": 0.5, "Si": 0.01, "Hf": 0.06, "Sn": 0.28, "Nb": 0.16}, "threshold_shift_V": 0.709, "largest_force_left_eV_per_angstrom": 0.101, "dopants": {"Nb": {"effective_coordination_number": 4.19, "oxygen_bond_angstrom": 1.884, "share_of_its_oxygens_on_Si": 0.0, "share_of_its_oxygens_on_Hf": 0.47}, "Sn": {"effective_coordination_number": 4.9, "oxygen_bond_angstrom": 2.012, "share_of_its_oxygens_on_Si": 0.28, "share_of_its_oxygens_on_Hf": 0.5}}, "Si_O_Si_bridges": 45, "oxygens_on_one_Si": 6, "O_O_bonds": 0}, "structure_from_the_learned_potentials": {"cell_angstrom": [10.5, 10.5, 30.0], "elements": "O Si O O O O O O O O O O O Si Si Si O O Si Si O O O O Si Si O Si Si O Si O Si O O O O Si O Si Si O O O Si O O O O O Si O O O O O O O Si O Si O Si O O Si Si Si Si O O O Hf O O Hf Hf O O O O O O O O O O O O Hf O O O Hf O Hf O O O O O O Hf O Hf O O Hf Hf Hf O O Hf O O O Hf Hf O O O O Hf O Hf Hf O Hf O Hf O Hf O O Hf Hf O O O Hf O O O Hf O O O O Sn O O O Nb Sn O O O O Sn Nb O Sn O O O Nb Nb O O O", "tags": "01100111000100001100110111110001100100111000001010010110000111100011001111121122222111212221111211212221112211212222112211212122112221122211121211111111111111111111111111", "positions_angstrom": [[9.02, 7.674, 6.292], [8.401, 8.321, 12.422], [4.524, 0.538, 14.599], [6.569, 7.898, 8.902], [5.704, 0.952, 7.944], [3.806, 9.25, 12.877], [7.292, 7.168, 12.721], [2.222, 1.52, 10.302], [7.184, 9.766, 6.355], [5.627, 4.313, 5.726], [6.888, 3.154, 7.611], [8.876, 3.805, 12.951], [9.786, 10.264, 6.252], [10.114, 6.482, 6.63], [3.222, 9.884, 6.573], [6.782, 3.162, 5.983], [9.887, 7.896, 12.924], [3.394, 7.572, 10.864], [4.653, 4.762, 6.992], [9.652, 3.538, 6.267], [5.806, 6.129, 10.676], [0.808, 7.248, 10.778], [3.261, 10.345, 8.125], [5.725, 2.358, 10.004], [6.064, 6.185, 12.28], [2.07, 7.854, 9.967], [1.874, 9.458, 9.944], [0.63, 7.021, 12.373], [9.175, 4.836, 8.889], [6.327, 1.685, 5.492], [5.993, 0.391, 6.42], [6.701, 10.255, 10.069], [4.021, 0.334, 13.052], [0.166, 2.249, 6.125], [3.303, 5.57, 6.568], [2.043, 7.357, 13.131], [5.41, 5.811, 7.958], [2.508, 6.942, 6.984], [5.18, 0.814, 12.015], [7.446, 3.947, 13.811], [7.598, 9.001, 9.545], [2.224, 7.022, 8.577], [3.272, 8.268, 6.492], [9.987, 6.098, 8.222], [8.67, 9.215, 6.783], [1.891, 0.118, 5.951], [8.429, 8.442, 10.803], [4.352, 3.371, 7.829], [7.715, 1.706, 11.451], [10.084, 5.055, 5.82], [0.534, 0.724, 6.655], [0.271, 5.48, 12.606], [1.067, 7.062, 6.273], [2.6, 1.121, 12.799], [6.41, 4.686, 12.791], [8.748, 9.251, 8.404], [8.274, 3.358, 5.411], [9.363, 3.619, 7.85], [5.638, 2.512, 8.417], [1.644, 5.375, 15.592], [6.323, 1.11, 10.903], [4.711, 6.777, 12.971], [10.13, 4.178, 11.938], [4.597, 10.316, 5.852], [0.81, 0.624, 8.284], [6.348, 6.304, 9.158], [1.405, 1.552, 11.758], [3.501, 7.727, 12.473], [2.168, 0.381, 9.174], [7.698, 5.417, 9.153], [8.036, 9.738, 13.119], [0.787, 3.039, 11.993], [0.232, 7.575, 19.168], [0.76, 7.449, 17.196], [7.404, 8.82, 20.868], [2.11, 0.717, 24.156], [2.139, 10.063, 20.431], [2.136, 3.312, 18.973], [3.859, 7.115, 24.588], [3.858, 9.922, 24.529], [7.357, 9.924, 24.536], [7.36, 1.866, 24.587], [3.859, 4.673, 24.534], [4.356, 1.409, 17.033], [7.255, 3.578, 20.796], [0.397, 3.579, 20.921], [9.099, 4.72, 22.58], [5.63, 8.83, 19.041], [9.108, 7.441, 22.773], [9.108, 0.719, 24.159], [5.608, 9.968, 22.575], [3.904, 6.109, 20.628], [9.056, 6.319, 18.931], [5.67, 10.233, 20.539], [0.281, 8.849, 20.924], [2.109, 5.967, 24.161], [2.603, 5.966, 18.491], [8.486, 0.714, 18.542], [9.098, 9.968, 22.575], [7.432, 0.909, 20.812], [7.357, 4.675, 24.542], [5.608, 4.719, 22.579], [5.61, 0.718, 24.16], [7.293, 6.078, 20.677], [5.603, 4.921, 20.414], [3.93, 8.828, 20.926], [3.859, 1.863, 24.586], [0.36, 3.304, 23.061], [5.914, 4.658, 16.727], [2.22, 4.828, 20.428], [2.107, 4.715, 22.578], [0.36, 0.787, 20.241], [3.861, 8.553, 23.058], [2.11, 2.189, 22.769], [5.609, 7.44, 22.775], [2.106, 9.964, 22.573], [4.021, 7.597, 19.23], [9.078, 4.959, 20.449], [0.357, 9.923, 24.526], [0.36, 7.115, 24.586], [2.134, 8.429, 19.258], [0.529, 6.021, 20.44], [0.36, 8.552, 23.056], [5.369, 3.698, 18.763], [7.359, 3.309, 23.063], [9.033, 10.236, 20.472], [7.36, 7.117, 24.589], [3.86, 3.304, 23.06], [0.194, 1.88, 17.289], [7.279, 2.314, 19.072], [0.361, 1.864, 24.585], [9.108, 5.97, 24.164], [5.611, 2.191, 22.774], [7.603, 8.074, 17.173], [7.353, 7.518, 19.139], [5.61, 5.968, 24.164], [9.109, 2.192, 22.772], [0.358, 4.674, 24.532], [9.156, 8.884, 18.939], [3.891, 2.089, 19.119], [5.672, 1.106, 19.087], [2.109, 7.438, 22.771], [9.103, 3.459, 19.039], [7.359, 8.558, 23.061], [7.156, 2.332, 14.094], [7.261, 4.775, 15.231], [1.977, 2.519, 15.317], [6.955, 0.081, 16.144], [0.329, 2.444, 19.161], [4.891, 3.406, 15.47], [9.708, 4.402, 10.377], [4.115, 5.564, 16.201], [8.327, 9.8, 17.091], [5.92, 1.669, 15.61], [0.096, 0.598, 11.872], [1.861, 10.227, 15.579], [9.825, 10.029, 16.128], [5.745, 6.226, 18.582], [3.394, 10.23, 16.764], [3.057, 4.086, 15.001], [3.612, 8.244, 17.052], [8.866, 1.006, 12.841], [9.879, 1.599, 14.404], [6.909, 2.813, 17.073], [2.585, 0.457, 18.554], [2.357, 6.615, 16.755], [0.641, 1.169, 15.663], [3.892, 3.541, 20.884], [3.784, 0.846, 20.726], [3.169, 4.321, 13.325]]}, "structure_after_r2SCAN": {"cell_angstrom": [10.5, 10.5, 30.0], "elements": "O Si O O O O O O O O O O O Si Si Si O O Si Si O O O O Si Si O Si Si O Si O Si O O O O Si O Si Si O O O Si O O O O O Si O O O O O O O Si O Si O Si O O Si Si Si Si O O O Hf O O Hf Hf O O O O O O O O O O O O Hf O O O Hf O Hf O O O O O O Hf O Hf O O Hf Hf Hf O O Hf O O O Hf Hf O O O O Hf O Hf Hf O Hf O Hf O Hf O O Hf Hf O O O Hf O O O Hf O O O O Sn O O O Nb Sn O O O O Sn Nb O Sn O O O Nb Nb O O O", "tags": "01100111000100001100110111110001100100111000001010010110000111100011001111121122222111212221111211212221112211212222112211212122112221122211121211111111111111111111111111", "positions_angstrom": [[9.02, 7.674, 6.292], [8.438, 8.292, 12.408], [4.757, 0.403, 14.523], [6.569, 7.898, 8.902], [5.704, 0.952, 7.944], [3.988, 9.202, 12.764], [7.279, 7.198, 12.739], [2.342, 1.528, 10.267], [7.184, 9.766, 6.355], [5.627, 4.313, 5.726], [6.888, 3.154, 7.611], [9.053, 3.809, 12.829], [9.786, 10.264, 6.252], [10.114, 6.482, 6.63], [3.222, 9.884, 6.573], [6.782, 3.162, 5.983], [9.892, 7.782, 12.928], [3.422, 7.529, 10.819], [4.653, 4.762, 6.992], [9.652, 3.538, 6.267], [5.821, 6.128, 10.678], [0.824, 7.286, 10.775], [3.261, 10.345, 8.125], [5.799, 2.369, 10.0], [6.109, 6.16, 12.27], [2.087, 7.862, 9.952], [1.905, 9.466, 9.963], [0.694, 7.017, 12.36], [9.175, 4.836, 8.889], [6.327, 1.685, 5.492], [5.993, 0.391, 6.42], [6.728, 10.24, 10.048], [4.179, 0.276, 12.976], [0.166, 2.249, 6.125], [3.303, 5.57, 6.568], [2.102, 7.427, 13.102], [5.41, 5.811, 7.958], [2.508, 6.942, 6.984], [5.345, 0.843, 12.018], [7.653, 3.92, 13.673], [7.615, 8.981, 9.539], [2.224, 7.022, 8.577], [3.272, 8.268, 6.492], [9.987, 6.098, 8.222], [8.67, 9.215, 6.783], [1.891, 0.118, 5.951], [8.445, 8.397, 10.792], [4.352, 3.371, 7.829], [7.89, 1.665, 11.324], [10.084, 5.055, 5.82], [0.534, 0.724, 6.655], [0.496, 5.442, 12.549], [1.067, 7.062, 6.273], [2.744, 1.05, 12.755], [6.544, 4.668, 12.741], [8.748, 9.251, 8.404], [8.274, 3.358, 5.411], [9.363, 3.619, 7.85], [5.638, 2.512, 8.417], [2.067, 5.332, 15.24], [6.446, 1.123, 10.855], [4.72, 6.691, 12.96], [10.316, 4.174, 11.854], [4.597, 10.316, 5.852], [0.81, 0.624, 8.284], [6.348, 6.304, 9.158], [1.551, 1.529, 11.716], [3.567, 7.694, 12.415], [2.168, 0.381, 9.174], [7.698, 5.417, 9.153], [8.165, 9.74, 13.084], [0.95, 3.02, 11.929], [0.729, 7.381, 18.875], [1.172, 7.357, 16.89], [7.909, 8.614, 20.557], [2.609, 0.515, 23.852], [2.62, 9.888, 20.139], [2.618, 3.164, 18.668], [4.358, 6.914, 24.284], [4.358, 9.72, 24.224], [7.857, 9.722, 24.232], [7.86, 1.664, 24.282], [4.359, 4.471, 24.23], [4.773, 1.288, 16.866], [7.737, 3.385, 20.488], [0.9, 3.387, 20.628], [9.598, 4.518, 22.276], [6.127, 8.654, 18.736], [9.607, 7.239, 22.468], [9.608, 0.517, 23.854], [6.107, 9.766, 22.271], [4.393, 5.936, 20.283], [9.555, 6.125, 18.635], [6.164, 10.048, 20.244], [0.759, 8.648, 20.618], [2.609, 5.765, 23.856], [2.965, 5.862, 18.197], [8.928, 0.496, 18.247], [9.597, 9.766, 22.27], [7.939, 0.704, 20.543], [7.856, 4.473, 24.238], [6.107, 4.517, 22.275], [6.11, 0.516, 23.856], [7.779, 5.889, 20.361], [6.085, 4.74, 20.135], [4.428, 8.628, 20.614], [4.358, 1.662, 24.282], [0.859, 3.102, 22.756], [6.252, 4.564, 16.574], [2.705, 4.683, 20.114], [2.606, 4.513, 22.274], [0.834, 0.605, 19.983], [4.36, 8.351, 22.753], [2.609, 1.987, 22.465], [6.109, 7.238, 22.471], [2.606, 9.762, 22.269], [4.491, 7.445, 18.899], [9.572, 4.771, 20.149], [0.856, 9.721, 24.222], [0.859, 6.914, 24.282], [2.616, 8.275, 18.964], [0.997, 5.83, 20.181], [0.859, 8.35, 22.752], [5.761, 3.561, 18.492], [7.858, 3.107, 22.759], [9.52, 10.028, 20.164], [7.86, 6.915, 24.285], [4.359, 3.102, 22.756], [0.601, 1.617, 17.078], [7.791, 2.117, 18.772], [0.86, 1.662, 24.281], [9.607, 5.768, 23.859], [6.111, 1.989, 22.47], [8.063, 7.881, 16.852], [7.859, 7.331, 18.822], [6.11, 5.766, 23.86], [9.609, 1.99, 22.468], [0.857, 4.472, 24.227], [9.65, 8.687, 18.603], [4.362, 1.918, 18.882], [6.155, 0.97, 18.857], [2.608, 7.236, 22.467], [9.617, 3.262, 18.763], [7.858, 8.356, 22.756], [7.406, 2.276, 13.911], [7.585, 4.72, 15.096], [2.311, 2.427, 15.151], [7.289, -0.065, 15.934], [0.848, 2.256, 18.897], [5.226, 3.282, 15.317], [9.812, 4.416, 10.333], [4.486, 5.463, 15.996], [8.729, 9.621, 16.77], [6.28, 1.555, 15.456], [0.252, 0.564, 11.832], [2.183, 10.108, 15.338], [10.15, 9.892, 15.717], [6.229, 6.054, 18.264], [3.778, 10.152, 16.433], [3.42, 3.949, 14.774], [4.038, 8.168, 16.722], [9.011, 0.994, 12.761], [10.107, 1.628, 14.274], [7.344, 2.681, 16.845], [3.019, 0.313, 18.3], [2.768, 6.553, 16.427], [0.966, 1.062, 15.39], [4.364, 3.365, 20.609], [4.266, 0.648, 20.468], [3.56, 4.045, 13.086]]}, "run_times": ["melt and quench of 2 cells with the learned potential PET-MAD, 64 runs (170 atoms): 2,131 to 8,545 s each on 4 vCPUs (AMD EPYC, Intel Xeon).", "r²SCAN relaxation, 128 runs (170 atoms): 104 to 881 s each on 16 vCPUs (AMD EPYC, Intel Xeon).", "HSE06 single point, 3 runs (170 atoms): 659 to 1,040 s each on 16 vCPUs (AMD EPYC, Intel Xeon)."]}